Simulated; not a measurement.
{"material": "amorphous Al₈₁Nb₁₉ oxide", "family": "amorphous high-κ oxides", "design": {"base": "Al", "second": "Nb", "second_percent": 19, "third": null, "third_percent": 0, "fourth": null, "fourth_percent": 0, "nitrogen": 0}, "nominal_atomic_percent": {"Al": 30.11, "Nb": 7.06, "O": 62.83}, "method": "One cell of this glass, which learned potentials quenched from the melt and DFT then relaxed. One cell's values scatter about the glass's. Springs kept the hot anions from pairing. So fast a quench leaves more disorder than a real glass has, and the composition may really crystallise or unmix. VASP then calculated the cells in r²SCAN+rVV10 at one k-point, without spin. A cell counts as relaxed if no force is over 0.15 eV/Å. A learned potential proposes how the ions follow a strain or a field, and directions in which it slides are pinned. That can leave one cell's modulus a fifth too high. The moduli are Voigt's averages, an upper bound. Neighbours are counted within 1.32 times the cation's usual distance to its three nearest anions, and their means are over the cations. The mean bond length averages each kind of bond's median. The formation energy is from the elements' crystals and molecules, whose runs had their own cutoff and k-meshes, with no correction. The electrons' responses are plain r²SCAN's. The spectrum is of independent electrons on a finer mesh, with the empty bands raised by HSE06's shift. Tauc's line is fitted where α is 30,000 to 200,000 per cm, and no gap is given where it ends well below the cells' lowest transitions. The index is at 633 nm, from ε∞ in a finite field, with that spectrum's dispersion.", "check_against_measurements": {"summary": "Against measurements on dense films and bulk glasses of oxides and oxynitrides, this method's mean error, and its root-mean-square error in a change, were: density 1% low and 5% (45 cases); Young's modulus 18% low and 21% (29 cases); index 1% high and 3% (34 cases); dielectric constant κ 3% low and 37% (76 cases); Tauc gap 13% low and 23% (31 cases, and 1 with no value). Over amorphous materials of all sorts, they were 1% high and 2% for 50 bond lengths, and 1% high and 13% for 53 coordination numbers. No formation energy or thermal conductivity was compared.", "properties": {"density": {"bar": "met", "least_change_taken_as_resolved": "12%"}, "Young's modulus": {"bar": "missed, with an error in a change of 21% (23% among films), against a bar of 11% and 64% for predicting no change", "least_change_taken_as_resolved": "26%"}, "refractive index": {"bar": "missed, with an error in a change of 4.1% among films, against a bar of 3.5% and 19% for predicting no change", "least_change_taken_as_resolved": "7%"}, "dielectric constant κ": {"bar": "missed, with an error in a change of 37% (45% among films), against a bar of 15% and 90% for predicting no change", "least_change_taken_as_resolved": "57%"}, "Tauc gap": {"bar": "missed, with an error in a change of 23%, against a bar of 9% and 39% for predicting no change", "least_change_taken_as_resolved": "26%"}, "mean bond length": {"bar": "missed, with an error in a change of 2.7% among films, against a bar of 2% and 22% for predicting no change", "least_change_taken_as_resolved": "4%"}, "mean coordination number": {"bar": "missed, with an error in a change of 13% (15% among films), against a bar of 10% and 69% for predicting no change", "least_change_taken_as_resolved": "17%"}}}, "atoms_in_the_cell": {"Al": 29, "Nb": 7, "O": 61}, "density_g_per_cm3": 3.76, "youngs_modulus_gpa": 162.914, "mean_coordination": 4.944, "mean_bond_length_angstrom": 1.865, "formation_energy_ev_per_atom": -3.143, "static_dielectric_constant": 11.446, "refractive_index": 1.843, "tauc_gap_ev": 4.292, "bulk_modulus_gpa": 111.229, "shear_modulus_gpa": 64.86, "electronic_dielectric_constant": 3.301, "hse06_gap_between_levels_at_gamma_ev": 4.06, "failures": [], "structure_from_the_learned_potential": {"cubic_cell_side_angstrom": 10.231, "positions_angstrom": {"Al": [[2.443, 4.488, 9.173], [3.256, 0.53, 4.641], [2.239, 5.96, 1.453], [8.73, 7.919, 6.432], [7.904, 8.694, 0.931], [7.367, 0.362, 7.659], [1.936, 0.15, 2.316], [6.153, 1.629, 4.772], [8.041, 6.572, 3.528], [0.931, 3.4, 1.471], [2.385, 8.581, 9.801], [10.201, 5.425, 8.838], [6.531, 4.76, 1.555], [2.566, 5.264, 6.443], [8.871, 3.999, 3.617], [2.801, 1.373, 10.225], [0.862, 5.842, 4.424], [0.688, 9.599, 4.626], [1.834, 8.197, 6.617], [5.263, 9.501, 9.539], [5.729, 2.151, 9.887], [9.972, 9.273, 8.78], [4.706, 6.521, 9.983], [1.393, 2.74, 4.417], [0.227, 7.819, 1.734], [4.32, 0.949, 7.405], [8.115, 9.475, 3.697], [6.257, 0.38, 2.192], [8.833, 1.644, 5.277]], "Nb": [[8.506, 3.184, 9.588], [5.404, 4.117, 7.14], [5.048, 7.38, 6.522], [0.981, 2.133, 7.648], [4.863, 7.959, 3.072], [7.341, 6.426, 8.812], [3.935, 3.045, 2.431]], "O": [[8.666, 7.586, 2.165], [8.014, 10.131, 1.988], [5.725, 3.304, 5.598], [6.568, 0.007, 3.986], [4.138, 8.177, 9.935], [7.014, 7.293, 6.947], [3.489, 4.215, 7.64], [3.637, 6.905, 2.261], [1.515, 5.49, 7.967], [7.698, 1.612, 8.929], [8.614, 9.349, 7.619], [5.915, 8.809, 1.763], [5.353, 6.215, 8.341], [6.231, 6.747, 3.397], [0.217, 3.355, 3.155], [1.955, 6.706, 5.59], [0.149, 2.299, 5.845], [5.935, 0.553, 0.364], [9.542, 8.748, 0.16], [2.104, 10.015, 0.554], [7.083, 4.475, 7.988], [0.186, 0.778, 8.495], [1.323, 8.598, 8.348], [7.935, 4.969, 2.529], [6.974, 8.227, 9.632], [9.293, 5.535, 4.518], [0.765, 9.099, 2.856], [4.194, 2.453, 0.528], [1.473, 0.946, 3.987], [0.148, 8.368, 5.903], [3.221, 2.506, 4.12], [0.982, 4.8, 0.166], [6.258, 6.036, 0.401], [2.015, 1.904, 1.612], [1.651, 4.356, 5.185], [8.156, 7.981, 4.687], [5.506, 1.87, 2.915], [2.006, 2.711, 9.263], [2.437, 4.287, 2.14], [5.754, 9.895, 7.842], [5.248, 2.391, 8.158], [3.57, 9.906, 3.055], [9.64, 2.71, 0.657], [3.744, 0.374, 9.023], [7.408, 1.291, 6.213], [6.791, 3.371, 0.414], [4.682, 0.892, 5.65], [2.579, 1.586, 6.952], [9.169, 6.715, 7.93], [9.316, 0.15, 4.574], [0.925, 6.375, 2.736], [3.538, 7.935, 7.364], [9.858, 3.649, 8.243], [1.545, 7.391, 0.569], [8.627, 5.277, 9.82], [7.94, 2.669, 4.207], [3.416, 5.449, 0.024], [5.074, 4.455, 2.452], [4.779, 8.334, 4.984], [4.481, 5.667, 5.959], [2.278, 9.523, 5.531]]}}, "structure_relaxed_by_dft": {"cubic_cell_side_angstrom": 10.209, "positions_angstrom": {"Al": [[2.448, 4.476, 9.161], [3.253, 0.537, 4.621], [2.23, 5.947, 1.464], [8.719, 7.885, 6.42], [7.871, 8.693, 0.933], [7.343, 0.343, 7.637], [1.926, 0.152, 2.3], [6.148, 1.625, 4.752], [8.011, 6.557, 3.538], [0.923, 3.396, 1.464], [2.376, 8.559, 9.776], [10.19, 5.435, 8.835], [6.522, 4.741, 1.547], [2.581, 5.255, 6.434], [8.846, 3.987, 3.619], [2.799, 1.37, 10.193], [0.855, 5.824, 4.428], [0.69, 9.57, 4.611], [1.836, 8.181, 6.6], [5.25, 9.467, 9.506], [5.73, 2.137, 9.854], [9.946, 9.27, 8.763], [4.695, 6.511, 9.99], [1.393, 2.728, 4.403], [0.212, 7.798, 1.721], [4.304, 0.946, 7.373], [8.102, 9.437, 3.672], [6.25, 0.385, 2.181], [8.812, 1.626, 5.257]], "Nb": [[8.478, 3.178, 9.544], [5.402, 4.113, 7.126], [5.039, 7.385, 6.514], [0.981, 2.152, 7.615], [4.855, 7.967, 3.07], [7.329, 6.414, 8.805], [3.929, 3.038, 2.42]], "O": [[8.629, 7.59, 2.18], [8.008, 10.139, 1.977], [5.732, 3.3, 5.584], [6.539, 10.186, 3.968], [4.124, 8.162, 9.93], [7.007, 7.242, 6.934], [3.489, 4.192, 7.637], [3.632, 6.913, 2.242], [1.527, 5.486, 7.961], [7.648, 1.596, 8.907], [8.596, 9.321, 7.595], [5.944, 8.772, 1.756], [5.337, 6.209, 8.339], [6.203, 6.739, 3.431], [0.214, 3.35, 3.148], [1.957, 6.689, 5.575], [0.137, 2.296, 5.821], [5.912, 0.539, 0.361], [9.513, 8.723, 0.159], [2.082, 10.0, 0.536], [7.079, 4.445, 8.018], [0.165, 0.797, 8.456], [1.315, 8.596, 8.326], [7.913, 4.963, 2.535], [6.952, 8.229, 9.603], [9.264, 5.512, 4.537], [0.768, 9.072, 2.839], [4.193, 2.447, 0.521], [1.468, 0.94, 3.966], [0.153, 8.351, 5.889], [3.217, 2.485, 4.115], [0.991, 4.787, 0.176], [6.258, 6.031, 0.408], [2.021, 1.908, 1.607], [1.651, 4.333, 5.189], [8.138, 7.961, 4.69], [5.507, 1.872, 2.909], [2.002, 2.702, 9.237], [2.43, 4.285, 2.167], [5.732, 9.845, 7.799], [5.234, 2.383, 8.127], [3.577, 9.903, 3.021], [9.611, 2.717, 0.65], [3.744, 0.376, 8.997], [7.392, 1.271, 6.193], [6.774, 3.368, 0.408], [4.68, 0.895, 5.629], [2.572, 1.576, 6.921], [9.156, 6.701, 7.917], [9.298, 0.139, 4.553], [0.904, 6.357, 2.735], [3.524, 7.917, 7.364], [9.839, 3.663, 8.215], [1.534, 7.365, 0.559], [8.626, 5.281, 9.823], [7.915, 2.642, 4.18], [3.422, 5.42, 0.044], [5.064, 4.453, 2.437], [4.722, 8.33, 4.985], [4.469, 5.658, 5.958], [2.282, 9.508, 5.514]]}}, "run_times": ["melt and quench on the learned potential PET-MAD-S 1.6 (with VASP's single points, to correct its pressure), 6 runs (97 to 102 atoms): 5,188 to 11,031 s each on 4 vCPUs (AMD EPYC).", "r²SCAN+rVV10 relaxation in VASP, 6 runs (97 to 102 atoms): 306 to 695 s each on 16 vCPUs (AMD EPYC, Intel Xeon).", "r²SCAN response to a field in VASP, 4 runs (97 to 102 atoms): 1,203 to 1,740 s each on 16 vCPUs (AMD EPYC, Intel Xeon).", "r²SCAN+rVV10 force constants in VASP, 4 runs (97 to 102 atoms): 361 to 715 s each on 16 vCPUs (AMD EPYC, Intel Xeon).", "r²SCAN+rVV10 elastic constants in VASP, 6 runs (97 to 102 atoms): 620 to 3,235 s each on 16 vCPUs (AMD EPYC, Intel Xeon).", "HSE06 levels in VASP, 4 runs (97 to 102 atoms): 117 to 193 s each on 16 vCPUs (AMD EPYC).", "r²SCAN optical spectrum in VASP, 4 runs (97 to 102 atoms): 390 to 905 s each on 16 vCPUs (AMD EPYC, Intel Xeon)."]}